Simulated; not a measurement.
{"formula": "La2Au2Zn", "space_group": "P4/mbm", "property": "Mössbauer parameters", "of": {"nucleus": "197Au"}, "method": {"name": "r²SCAN", "program": "dft", "known_error": "Those of linear gold(I) were 11 to 38% too small, and those of square-planar gold(III) up to 1.9 mm/s off, most of all where the measured one is near zero."}, "notes": ["Spin–orbit coupling is left out, which can move the gradients at and beside Au. In our tests it moved some heavy elements' by next to nothing, and Bi's in Bi₂Se₃ by over half.", "The line was fitted to shifts from −1.47 to +2.45 mm/s, so one outside that range may be further off."], "values": {"sites": {"Au": {"isomer_shift_mm_per_s": null, "quadrupole_splitting_mm_per_s": 2.36, "Vzz_1e21_V_per_m2": 22.2, "asymmetry": 0.17, "Vzz_axis": "along c"}}}, "structure": {"cell": {"a": 8.032, "c": 4.009}, "sites": [["La", "4g", 0.1755, 0.6755, 0], ["Au", "4h", 0.3721, 0.8721, 0.5], ["Zn", "2b", 0, 0, 0.5]], "relaxed_in": "r²SCAN", "starting_structure": "a calculated one from the Alexandria database"}, "ground_state": {"method": "r²SCAN", "program": "dft", "energy_above_hull_meV_per_atom": 84, "magnetic_order": "none"}, "notes_on_the_results": {"notes": ["The parameters are for atoms at rest. Velocities are for the γ ray of 77.3 keV. The splitting has the sign of eQVzz, for the ground level's tabulated quadrupole moment Q of +547 mb (Stone, IAEA, INDC(NDS)-0833, 2021).", "At Au the isomer shift comes out as +7.45 mm/s.", "By Löwdin's projections in the DFT code, Au's d orbitals hold 9.57 electrons, and dxy + dx²−y² − (dxz + dyz)/2 − dz² is +0.02, with z along the axis of Vzz. These counts move charge from anions to cations, so they compare only between sites with like neighbours, and to about 0.03 electron. A positive imbalance makes Vzz more positive, but uneven p orbitals, which aren't counted, often outweigh it.", "The isomer shift is against a source in Pt, from the density at the nucleus by a straight line that is fitted to the measured shifts of 12 sites. It misses those by nearly a fifth of their range, so the shift isn't given as a value."]}, "run_times": {"this_property": ["r²SCAN single point with electric field gradients (10 atoms, 1,536 k-points): 2.4 min on 4 vCPUs (Intel Xeon).", "r²SCAN single point with electric field gradients on a coarser k-mesh as a check (10 atoms, 704 k-points): 94 s on 4 vCPUs (Intel Xeon).", "r²SCAN single point (10 atoms, 350 k-points): 34 s on 4 vCPUs (Intel Xeon).", "Together these used 18 vCPU-minutes."]}}